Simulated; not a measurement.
{"guest": "In", "face": "Al₃Sc(111)", "about": "In in place of Al, from the face inwards. That bears on whether it gathers at the face of a growing film of Al3Sc, or is buried in it. The face was cut from the crystal with a = 4.09 Å, with Al and Sc outermost.", "method": "Plane-wave PAW DFT in VASP 6.6.1, with its usual datasets at 450 eV. rev-vdW-DF2 made the structures, from the proposals of the learned potential PET-MAD. RPBE, BEEF-vdW and r²SCAN+rVV10 are single points on those, with all lengths scaled to each one's own lattice. The face is an ideal one, in a small cell with no other defect, and energies are electronic unless they say otherwise. The slab is Al54Sc18, 12.0 Å thick with its lowest 24 atoms held, in a cell of 0.87 nm² by 25.3 Å. Its k-mesh is 2×2 shifted for structures and 4×4 shifted for energies, which are extrapolated from a Gaussian smearing of 0.2 eV, and have a dipole correction. The slab's runs have no spin, and each state was tested for a magnet from one start in rev-vdW-DF2. Against rev-vdW-DF2's, lengths are +1.1% in RPBE, +0.1% in BEEF-vdW, -0.3% in r²SCAN+rVV10. The guest is counted from InH3 less 3/2 H2, in the gas, and the atom that it replaces from solid Al, which needn't be in equilibrium with this compound.", "search": "One Al atom was replaced in each of 3 of its planes. At each site, PET-MAD relaxed 32 starts up to 1.5 Å off the site, and DFT the lowest one or two that stayed within 2.4 Å of it and left the other atoms on theirs. Any structure in which whole planes of the film had slid was set aside, even if lower, since these values are for the unfaulted film. The guest may be lower between the atoms, on top of the face, or where a neighbour has filled the site, none of which is sought here, and nor is any barrier.", "known_errors": ["Our check against measurements, mostly quoted ones, had only lone atoms in pure metals, with no halogen and only two on a lattice site. It added the interstitials' zero-point energies. For the deepest H's energy against the enthalpy of solution in the bulk, in 14 cases (H), rev-vdW-DF2 was off by a mean 0.11 eV (24% of their mean size), and by 21% in the changes between them, which met our mark. The first figure is 42% in RPBE, 52% in BEEF-vdW and 23% in r²SCAN+rVV10. For the face's state against the deepest, beside the enthalpy of segregation, in 15 cases (C, S, Si and H), rev-vdW-DF2 was off by a mean 0.29 eV (23% of their mean size), and by 56% in the changes between them, which missed our mark. The first figure is 25% in RPBE, 25% in BEEF-vdW and 30% in r²SCAN+rVV10. Those on a lattice site were off by 0.70 eV (50%) and 0.75 eV (79%), against measurements that we had marked beforehand as weak.", "In random samples, the differences between a case's states and tops moved by a mean 0.01 eV (1% of their mean size) and at most 0.10 eV, in 174 cases, with two more k-points each way in rev-vdW-DF2. Lone atoms' formation energies then moved by a mean 0.01 eV (1% of their mean size) and at most 0.14 eV, in 171 cases. The Bader charges' grid wasn't tested.", "Our DFT code, a second code with its own datasets, differed on the energies between states and tops by a mean 0.02 eV (1% of their mean size) and at most 0.14 eV, in 122 cases, and in r²SCAN+rVV10 by a mean 0.02 eV (1% of their mean size) and at most 0.15 eV, in 122 cases. It didn't repeat the formation energies.", "On lattice sites, a larger slab moved those differences in rev-vdW-DF2 by a mean 0.11 eV (13% of their mean size) and at most 0.53 eV, in 18 cases, and the formation energies by a mean 0.09 eV (5% of their mean size) and at most 0.59 eV, in 20 cases.", "Between the atoms, a larger slab moved those differences in rev-vdW-DF2 by a mean 0.08 eV (4% of their mean size) and at most 0.37 eV, in 9 cases, and the formation energies by a mean 0.05 eV (4% of their mean size) and at most 0.20 eV, in 9 cases.", "With three times the starts, on the same potential, 1 of 119 states and 1 of 15 tops were new or over 0.05 eV lower."], "sites": [{"site_under_the_outermost_atoms_Å": 0.0, "the_guest_lies": "in the site", "formation_energy_eV": {"rev-vdW-DF2": -2.29, "RPBE": -1.9, "BEEF-vdW": -2.17, "r²SCAN+rVV10": -2.31, "range": "0.41 eV, 19% of their mean size", "signs": "agree"}, "energy_over_that_at_4.9_Å_eV": {"rev-vdW-DF2": -0.59, "RPBE": -0.68, "BEEF-vdW": -0.74, "r²SCAN+rVV10": -0.59, "range": "0.15 eV, 23% of their mean size", "signs": "agree"}, "in_rev-vdW-DF2": {"move_off_the_site_Å": 0.39, "height_over_the_clean_face's_outermost_atoms_Å": 0.39, "nearest_neighbours_Å": {"Al": [2.96, 2.96, 3.0, 3.0, 3.34, 3.35], "Sc": [2.98, 2.98, 3.41]}, "bader_charge_e": -0.53, "largest_move_of_a_film_atom_Å": 0.06, "it_and_its_neighbours_Å": "In 0.00 0.00 0.39; Al 0.00 2.93 -0.05; Al 2.53 1.46 -0.05; Sc 2.52 -1.46 -0.24; Sc -2.52 1.46 -0.24; Al 0.02 -2.96 -0.06; Al -2.58 -1.46 -0.06; Al 1.66 0.02 -2.51; Al -0.81 1.44 -2.51; Sc -0.84 -1.45 -2.58"}}, {"site_under_the_outermost_atoms_Å": 2.5, "the_guest_lies": "in the site", "formation_energy_eV": {"rev-vdW-DF2": -1.74, "RPBE": -1.27, "BEEF-vdW": -1.48, "r²SCAN+rVV10": -1.75, "range": "0.48 eV, 31% of their mean size", "signs": "agree"}, "energy_over_that_at_4.9_Å_eV": {"rev-vdW-DF2": -0.05, "RPBE": -0.05, "BEEF-vdW": -0.05, "r²SCAN+rVV10": -0.03, "range": "0.02 eV, of values near zero", "signs": "too near zero to tell"}, "in_rev-vdW-DF2": {"move_off_the_site_Å": 0.06, "height_over_the_clean_face's_outermost_atoms_Å": -2.45, "nearest_neighbours_Å": {"Sc": [2.89, 2.93, 2.93, 2.98], "Al": [2.9, 2.9, 2.99, 2.99, 3.03, 3.03, 3.04, 3.04]}, "bader_charge_e": -0.9, "largest_move_of_a_film_atom_Å": 0.14, "it_and_its_neighbours_Å": "In 0.00 0.00 -2.45; Sc 0.87 1.50 -0.15; Al -2.51 -1.44 -2.52; Al 0.01 -2.90 -2.52; Sc -2.52 1.49 -2.58; Sc 2.55 -1.44 -2.58; Sc -0.83 -1.43 -4.94; Al 2.59 1.49 -2.47; Al 0.00 2.99 -2.47; Al -0.84 1.49 -4.96; Al 1.71 0.01 -4.96; Al 0.87 -1.42 0.09; Al -1.66 0.04 0.09"}}, {"site_under_the_outermost_atoms_Å": 4.9, "the_guest_lies": "in the site", "formation_energy_eV": {"rev-vdW-DF2": -1.7, "RPBE": -1.22, "BEEF-vdW": -1.43, "r²SCAN+rVV10": -1.72, "range": "0.50 eV, 33% of their mean size", "signs": "agree"}, "in_rev-vdW-DF2": {"move_off_the_site_Å": 0.04, "height_over_the_clean_face's_outermost_atoms_Å": -4.89, "nearest_neighbours_Å": {"Sc": [2.92, 2.93, 2.93, 2.95], "Al": [2.93, 2.93, 2.95, 2.95, 2.97, 2.97, 2.99, 2.99]}, "bader_charge_e": -0.92, "largest_move_of_a_film_atom_Å": 0.1, "it_and_its_neighbours_Å": "In 0.00 0.00 -4.89; Sc 0.85 1.48 -2.51; Sc -2.53 1.47 -4.90; Sc 2.54 -1.45 -4.90; Al -2.55 -1.46 -4.92; Al 0.01 -2.93 -4.92; Al 2.55 1.47 -4.90; Al 0.00 2.95 -4.90; Sc -0.84 -1.45 -7.32; Al -0.85 1.47 -7.33; Al 1.70 0.00 -7.33; Al 0.90 -1.46 -2.43; Al -1.71 0.05 -2.43"}}], "run_times": ["a search with the learned potential PET-MAD, 4 runs (72 atoms): 58 to 79 s each on 16 vCPUs (AMD EPYC).", "rev-vdW-DF2 single point on a slab in our DFT code, 4 runs (72 atoms): 26 to 68 s each on 16 vCPUs (AMD EPYC, Intel Xeon).", "r²SCAN+rVV10 single point on a slab in our DFT code, 4 runs (72 atoms): 82 to 140 s each on 16 vCPUs (AMD EPYC)."]}